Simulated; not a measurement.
{"material": "amorphous SiO₂/largely crystalline HfO₂ with an oxide layer of 75% Al and 25% Pb", "family": "dipole layers between amorphous silica and largely crystalline hafnia", "design": {"dopant": "Pb", "codopant": "Al", "share": 75}, "added_cations_1e14_per_cm2": {"Al": 5.44, "Pb": 1.81}, "method": "Learned potentials made this structure. NEP89 quenched the two films, and PET-MAD relaxed them, and then, with every mass set to 25 u, melted the middle of the stack at 5000 K, held it at 3200 K for 4.5 ps, cooled it to 1400 K in 9 ps and then to 100 K, and relaxed it. r²SCAN at 500 eV (PAW, Γ point, dipole correction) then relaxed it for up to 12 steps, towards 0.12 eV/Å. Atoms tagged 0 stayed where the potentials put them, and those tagged 2 moved as one body. The undoped stacks' and crystalline oxides' values were calculated beforehand in the DFT code, with the same PAW files. A threshold shift is the vacuum step of a blank, which is the same stack with a layer of HfO₂, less this stack's.", "check_against_measurements": "This method missed its check: for six elements, differences between mean shifts were 0.32 V off, where 0.25 was allowed and predicting no change gives 0.44. That supports a large change's direction, and not its size. The other quantities are unchecked. Measured with Al alone, in other stacks: +40 mV for each 10¹⁴/cm² (Suarez-Segovia et al., IEEE Electron Device Letters), and +0.12 V for 0.56 nm of its oxide (Zheng et al., IEEE Transactions on Electron Devices, 2022). No measured shift was compared for Pb.", "limits": "There is no silicon channel, gate metal or fixed charge, and the layer was put at the interface by hand. The potentials have no explicit long-range electrostatics. PET-MAD's energies favour large dipoles more than r²SCAN's do, so it probably exaggerates differences between layers. The slab's free faces can set its gap. The melt's height is fixed by an assumed volume for each oxide, which the added thickness mostly repeats.", "note": "This is one small glass. Its step scatters from glass to glass by 0.6 to 1.2 V, depending on the layer, so only the mean of many is a prediction. A state's shares are as the DFT code divides it among the atoms, and another division would give other shares.", "zero_of_the_shifts": "The blank only adds HfO₂ to HfO₂, which should shift nothing, yet its vacuum step lies 0.26 ± 0.05 V from that of the stack with no layer, for an unknown cause. So the zero of these shifts is unsure by about that much, and those from the blank were mostly more negative than the measured ones. This layer's mean shift is negative from the blank and positive from the stack with no layer, so the calculation doesn't show which way it moves a threshold.", "threshold_shift_of_all_cells_V": {"mean": -0.208, "standard_error": 0.081, "cells": 128, "mean_from_the_stack_with_no_layer": 0.057}, "r2SCAN": {"vacuum_step_hafnia_less_silica_eV": -2.436, "slab_gap_eV": 3.645, "highest_filled_state_shares": {"Si": 0.01, "O": 0.91, "Hf": 0.01, "Al": 0.02, "Pb": 0.05}, "lowest_empty_state_shares": {"Si": 0.01, "O": 0.32, "Hf": 0.01, "Al": 0.01, "Pb": 0.65}, "threshold_shift_V": 0.743, "largest_force_left_eV_per_angstrom": 0.086, "dopants": {"Al": {"effective_coordination_number": 4.02, "oxygen_bond_angstrom": 1.779, "share_of_its_oxygens_on_Si": 0.48, "share_of_its_oxygens_on_Hf": 0.65}, "Pb": {"effective_coordination_number": 2.0, "oxygen_bond_angstrom": 2.244, "share_of_its_oxygens_on_Si": 1.0, "share_of_its_oxygens_on_Hf": 0.2}}, "Si_O_Si_bridges": 41, "oxygens_on_one_Si": 15, "O_O_bonds": 0}, "structure_from_the_learned_potentials": {"cell_angstrom": [10.5, 10.5, 29.0], "elements": "Si O O O O O Si O O O O O Si Si O Si O O O Si O O O Si O Si Si Si O O Si Si O Si Si Si O O O Si Si O Si O O Si O O O O O Si O Si O O O O Si O Si O Si O O O O O O O O O O O O O O O Hf Hf O O O O O Hf Hf Hf Hf O O O O O O O Hf O Hf Hf O Hf O Hf Hf O O O O O Hf O O O O O O Hf O O O Hf O O Hf Hf O Hf O O Hf O Hf Hf O Hf O O O O O O Hf Hf Al O Pb Al O Al Pb O O O O O Al O Al Al O O O", "tags": "1101111100111111100001001000011101100010000010000010101010100010111001111112221212212121112122112122222122211121121221121211111222122122111222111111111111111111111", "positions_angstrom": [[0.616, 1.971, 11.5], [1.004, 4.774, 12.928], [5.498, 1.942, 7.919], [5.934, 7.076, 14.506], [6.657, 3.863, 13.315], [3.788, 7.439, 10.191], [2.501, 6.746, 9.558], [1.275, 6.389, 15.509], [8.62, 5.064, 6.82], [3.021, 6.167, 8.126], [4.676, 1.594, 12.403], [6.943, 5.861, 11.489], [4.837, 8.551, 10.672], [6.019, 4.717, 12.136], [3.22, 3.672, 12.019], [6.028, 2.311, 16.81], [9.045, 7.323, 11.553], [2.45, 4.68, 5.917], [6.457, 4.384, 8.148], [3.416, 8.642, 6.381], [3.221, 0.674, 7.559], [8.382, 5.82, 9.336], [1.993, 8.897, 7.177], [6.089, 3.212, 7.097], [9.384, 4.303, 14.529], [8.752, 9.887, 7.442], [2.376, 6.126, 6.611], [6.188, 8.374, 7.932], [5.011, 3.895, 6.094], [3.8, 1.888, 10.037], [1.872, 4.437, 11.602], [4.315, 2.736, 11.321], [9.232, 0.253, 6.142], [8.484, 5.928, 10.964], [10.013, 4.096, 13.056], [0.744, 7.982, 7.703], [3.233, 3.182, 7.912], [9.786, 8.64, 7.614], [1.168, 7.63, 9.237], [7.53, 5.58, 7.936], [8.826, 3.444, 6.721], [0.48, 1.343, 7.76], [0.002, 1.269, 6.2], [3.533, 9.895, 5.35], [2.059, 5.695, 10.662], [3.462, 3.5, 6.313], [7.404, 2.807, 6.249], [4.726, 8.61, 7.314], [8.807, 0.345, 8.761], [3.287, 2.171, 5.406], [3.322, 7.359, 13.873], [3.953, 1.818, 8.461], [9.407, 3.912, 17.607], [2.821, 0.724, 5.953], [1.121, 3.317, 10.723], [9.991, 2.781, 5.793], [5.563, 3.682, 10.947], [9.069, 2.975, 8.263], [4.819, 7.049, 13.301], [6.768, 6.92, 7.513], [9.789, 1.638, 8.82], [0.836, 6.633, 6.773], [2.688, 7.138, 15.355], [7.237, 9.408, 7.268], [4.059, 9.902, 10.892], [10.106, 1.443, 10.374], [10.189, 2.482, 12.763], [3.229, 7.18, 5.7], [1.272, 0.677, 5.439], [9.192, 4.687, 11.758], [4.75, 5.588, 12.66], [6.046, 8.573, 9.558], [3.817, 6.268, 16.183], [1.079, 5.446, 19.677], [9.058, 5.392, 19.925], [10.183, 5.391, 23.601], [2.126, 5.397, 23.64], [7.694, 3.649, 21.832], [9.758, 10.473, 16.352], [0.978, 0.142, 23.22], [4.665, 2.939, 17.541], [10.22, 3.641, 21.643], [2.127, 8.891, 23.64], [6.46, 0.901, 17.745], [4.927, 5.403, 23.582], [2.647, 1.934, 17.992], [3.558, 8.896, 22.105], [0.076, 3.645, 19.364], [3.609, 10.38, 15.608], [3.782, 9.079, 20.061], [4.929, 1.902, 23.583], [2.627, 8.628, 16.138], [10.22, 7.143, 21.644], [4.968, 7.148, 21.623], [1.064, 1.84, 19.363], [10.133, 8.638, 15.635], [8.811, 5.399, 22.128], [3.789, 7.296, 18.407], [8.81, 1.899, 22.127], [0.978, 7.144, 23.222], [7.696, 7.151, 21.832], [6.218, 0.151, 23.215], [4.927, 8.9, 23.579], [5.426, 7.204, 19.51], [0.979, 3.643, 23.222], [2.44, 0.143, 21.822], [4.967, 3.646, 21.627], [3.485, 10.114, 13.761], [1.123, 8.878, 19.89], [3.834, 5.077, 19.755], [6.22, 3.65, 23.215], [5.41, 1.145, 15.642], [7.262, 2.853, 15.874], [7.367, 5.401, 23.645], [3.825, 1.984, 19.865], [2.442, 3.646, 21.825], [10.183, 8.899, 23.599], [10.31, 7.228, 19.547], [9.109, 2.08, 19.995], [2.129, 1.892, 23.64], [9.126, 8.845, 19.987], [6.22, 7.151, 23.212], [6.388, 1.718, 20.065], [6.415, 5.374, 19.74], [5.338, 3.511, 19.598], [7.881, 5.296, 18.27], [0.914, 10.243, 17.77], [3.559, 1.896, 22.108], [7.37, 1.902, 23.65], [7.692, 0.152, 21.833], [2.56, 5.602, 18.29], [7.367, 8.902, 23.646], [3.558, 5.398, 22.107], [5.159, 0.094, 19.554], [2.439, 7.146, 21.82], [8.81, 8.902, 22.126], [1.819, 3.788, 17.886], [9.946, 1.765, 15.704], [1.23, 7.268, 17.94], [4.966, 0.149, 21.626], [10.187, 1.893, 23.596], [10.218, 0.139, 21.641], [2.487, 8.927, 18.408], [10.363, 0.063, 19.543], [9.084, 3.238, 15.894], [6.275, 8.958, 19.316], [6.843, 1.76, 13.485], [3.37, 0.314, 12.192], [5.413, 8.107, 12.181], [6.466, 10.258, 16.327], [8.038, 8.138, 13.289], [1.778, 0.976, 11.925], [2.5, 1.404, 16.118], [7.003, 3.306, 18.265], [3.74, 0.066, 17.991], [8.901, 0.447, 18.154], [0.078, 7.226, 16.483], [9.304, 6.728, 17.675], [5.4, 7.191, 16.205], [7.76, 1.686, 18.901], [5.297, 8.993, 16.275], [6.386, 6.563, 17.525], [7.942, 10.159, 15.548]]}, "structure_after_r2SCAN": {"cell_angstrom": [10.5, 10.5, 29.0], "elements": "Si O O O O O Si O O O O O Si Si O Si O O O Si O O O Si O Si Si Si O O Si Si O Si Si Si O O O Si Si O Si O O Si O O O O O Si O Si O O O O Si O Si O Si O O O O O O O O O O O O O O O Hf Hf O O O O O Hf Hf Hf Hf O O O O O O O Hf O Hf Hf O Hf O Hf Hf O O O O O Hf O O O O O O Hf O O O Hf O O Hf Hf O Hf O O Hf O Hf Hf O Hf O O O O O O Hf Hf Al O Pb Al O Al Pb O O O O O Al O Al Al O O O", "tags": "1101111100111111100001001000011101100010000010000010101010100010111001111112221212212121112122112122222122211121121221121211111222122122111222111111111111111111111", "positions_angstrom": [[0.662, 2.018, 11.48], [1.091, 4.812, 12.917], [5.498, 1.942, 7.919], [6.056, 7.191, 14.404], [6.681, 3.95, 13.329], [3.798, 7.508, 10.153], [2.518, 6.778, 9.545], [1.423, 6.439, 15.433], [8.62, 5.064, 6.82], [3.021, 6.167, 8.126], [4.777, 1.646, 12.351], [7.039, 5.953, 11.53], [4.847, 8.619, 10.615], [6.086, 4.806, 12.128], [3.309, 3.718, 12.022], [6.164, 2.383, 16.693], [9.142, 7.405, 11.418], [2.45, 4.68, 5.917], [6.457, 4.384, 8.148], [3.416, 8.642, 6.381], [3.221, 0.674, 7.559], [8.394, 5.815, 9.32], [1.993, 8.897, 7.177], [6.089, 3.212, 7.097], [9.469, 4.392, 14.491], [8.752, 9.887, 7.442], [2.376, 6.126, 6.611], [6.188, 8.374, 7.932], [5.011, 3.895, 6.094], [3.838, 1.956, 10.04], [1.958, 4.469, 11.595], [4.405, 2.808, 11.294], [9.232, 0.253, 6.142], [8.555, 5.988, 10.927], [10.091, 4.169, 13.022], [0.744, 7.982, 7.703], [3.233, 3.182, 7.912], [9.786, 8.64, 7.614], [1.167, 7.633, 9.238], [7.53, 5.58, 7.936], [8.826, 3.444, 6.721], [0.48, 1.343, 7.76], [0.002, 1.269, 6.2], [3.533, 9.895, 5.35], [2.135, 5.732, 10.672], [3.462, 3.5, 6.313], [7.404, 2.807, 6.249], [4.726, 8.61, 7.314], [8.807, 0.345, 8.761], [3.287, 2.171, 5.406], [3.422, 7.473, 13.789], [3.953, 1.818, 8.461], [9.554, 3.968, 17.507], [2.821, 0.724, 5.953], [1.197, 3.353, 10.718], [9.991, 2.781, 5.793], [5.648, 3.766, 10.935], [9.069, 2.975, 8.263], [4.916, 7.147, 13.23], [6.768, 6.92, 7.513], [9.789, 1.638, 8.82], [0.836, 6.633, 6.773], [2.815, 7.215, 15.268], [7.237, 9.408, 7.268], [4.079, 9.978, 10.806], [10.146, 1.476, 10.367], [10.228, 2.553, 12.729], [3.229, 7.18, 5.7], [1.272, 0.677, 5.439], [9.279, 4.766, 11.73], [4.808, 5.683, 12.608], [6.079, 8.607, 9.544], [3.963, 6.357, 16.082], [1.234, 5.532, 19.569], [9.211, 5.46, 19.803], [10.36, 5.466, 23.473], [2.303, 5.472, 23.512], [7.872, 3.724, 21.704], [9.858, 10.515, 16.218], [1.155, 0.216, 23.092], [4.814, 3.04, 17.418], [10.398, 3.716, 21.515], [2.305, 8.965, 23.512], [6.572, 0.982, 17.636], [5.105, 5.478, 23.454], [2.818, 2.054, 17.868], [3.736, 8.97, 21.977], [0.24, 3.72, 19.235], [3.724, 10.458, 15.516], [3.959, 9.153, 19.938], [5.107, 1.977, 23.455], [2.752, 8.702, 16.051], [10.397, 7.218, 21.516], [5.146, 7.222, 21.495], [1.216, 1.897, 19.197], [10.252, 8.691, 15.494], [8.988, 5.474, 22.0], [3.92, 7.371, 18.311], [8.988, 1.974, 21.999], [1.156, 7.218, 23.094], [7.874, 7.226, 21.704], [6.396, 0.226, 23.087], [5.105, 8.975, 23.451], [5.576, 7.299, 19.377], [1.157, 3.717, 23.094], [2.617, 0.218, 21.694], [5.145, 3.721, 21.499], [3.587, 10.193, 13.68], [1.283, 8.947, 19.801], [3.991, 5.15, 19.632], [6.398, 3.725, 23.087], [5.525, 1.227, 15.534], [7.422, 2.878, 15.775], [7.545, 5.475, 23.517], [3.992, 2.069, 19.751], [2.62, 3.721, 21.697], [10.361, 8.974, 23.471], [10.464, 7.302, 19.424], [9.269, 2.149, 19.865], [2.307, 1.967, 23.512], [9.276, 8.913, 19.858], [6.398, 7.225, 23.084], [6.551, 1.8, 19.955], [6.574, 5.46, 19.622], [5.508, 3.6, 19.482], [8.031, 5.378, 18.153], [0.98, 10.228, 17.646], [3.737, 1.97, 21.98], [7.548, 1.977, 23.522], [7.87, 0.227, 21.705], [2.699, 5.687, 18.178], [7.545, 8.977, 23.518], [3.736, 5.473, 21.979], [5.309, 0.177, 19.426], [2.617, 7.221, 21.692], [8.988, 8.976, 21.998], [1.948, 3.885, 17.772], [10.114, 1.816, 15.615], [1.365, 7.344, 17.827], [5.144, 0.224, 21.498], [10.365, 1.967, 23.468], [10.396, 0.214, 21.513], [2.616, 9.003, 18.301], [10.49, 0.132, 19.399], [9.229, 3.272, 15.809], [6.438, 9.047, 19.194], [6.95, 1.849, 13.392], [3.436, 0.402, 12.118], [5.468, 8.207, 12.105], [6.58, 10.34, 16.218], [8.106, 8.351, 13.026], [1.815, 1.016, 11.92], [2.612, 1.479, 16.025], [7.153, 3.385, 18.146], [3.844, 0.158, 17.892], [9.007, 0.516, 18.029], [0.208, 7.292, 16.357], [9.447, 6.794, 17.56], [5.537, 7.286, 16.098], [7.904, 1.765, 18.78], [5.413, 9.08, 16.202], [6.527, 6.658, 17.414], [8.043, 10.242, 15.417]]}, "run_times": ["melt and quench of 2 cells with the learned potential PET-MAD, 64 runs (163 atoms): 2,264 to 5,360 s each on 4 vCPUs (AMD EPYC, Intel Xeon).", "r²SCAN relaxation, 128 runs (163 atoms): 98 to 851 s each on 16 vCPUs (AMD EPYC, Intel Xeon).", "HSE06 single point, 4 runs (163 atoms): 408 to 839 s each on 16 vCPUs (AMD EPYC, Intel Xeon)."]}